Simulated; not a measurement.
{"formula": "Fe4NiRh", "space_group": "C2/m", "property": "Bader charges", "method": {"name": "r²SCAN, with Bader's analysis of the density", "program": "our DFT code", "known_error": "In our tests on over 100 crystals, our DFT code's and VASP's mean charges of an element differed by 0.01 e in the median, and by about 0.3 e at most, in perchlorates, where our DFT code's match a calculation with all the electrons."}, "notes": ["A Bader charge is not an oxidation state: in a salt it's usually smaller, and in an alloy it also counts how the atoms share the space.", "Our own script averages the atoms' charges, and gives any maximum of the density on a bond between two like atoms of a non-metal or metalloid to those atoms.", "Electrons between the atoms, as in an electride, count as an atom's unless the density has a maximum there.", "The remaining notes are on the crystal's structure and ground state.", "r²SCAN puts the magnetic metals Cr, Fe and Co too low in energy beside many of their compounds, so one that has been made can seem unstable, most of all where that element is among its competing phases.", "r²SCAN can give a metal moments that are too large, or that the real one lacks, and can choose the wrong order."], "caution": "The crystal's structure or ground state is in some doubt; see the notes after the results.", "structure": {"cell": {"a": 9.329, "b": 2.933, "c": 5.63, "beta": 107.31}, "sites": [["Fe", "4i", 0.33, 0, 0.6726], ["Fe", "4i", 0.3321, 0, 0.1594], ["Ni", "2a", 0, 0, 0], ["Rh", "2c", 0, 0, 0.5]], "relaxed_in": "r²SCAN", "starting_structure": "a calculated one from the Alexandria database"}, "values": {"mean_charges_e": {"Fe": 0.27, "Ni": -0.32, "Rh": -0.75}, "mean_basin_volumes_Å3": {"Fe": 11.2, "Ni": 12.4, "Rh": 16.2}}, "ground_state": {"method": "r²SCAN", "program": "our DFT code", "energy_above_hull_meV_per_atom": 46, "magnetic_order": "ferromagnetic"}, "notes_on_the_results": {"notes": ["The remaining notes are on the crystal's structure and ground state.", "The ground state leaves out spin–orbit coupling, which is strong on Rh, and can change or remove the moments, and with them the order and any gap."]}, "run_times": {"this_property": ["Our DFT code, r²SCAN single point with Bader charges (6 atoms, 1,152 k-points, spin-polarised): 28 s on 16 vCPUs (AMD EPYC)."]}}